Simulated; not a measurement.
{"step": "BO* → B* + O*", "face": "RuAl(100)", "about": "Part of a survey of atoms and small clusters of C, B, Si and P, some with N or O, which a precursor or co-reactant might leave in the thermal atomic layer deposition of RuAl on itself. The slab was cut from the crystal at rev-vdW-DF2's lattice (a = 2.993 Å), and is 8.8 Å thick, with its lowest 57% of atoms held and Al outermost. In rev-vdW-DF2 it had the lowest surface energy of 8 endings of 5 low-index faces that aren't polar, each in its smallest cell, at chemical potentials midway between those of the film's equilibria with its two neighbouring solids. In rev-vdW-DF2's tests of this slab with Cl, CO and an adatom, a finer k-mesh than the energies' moved an energy of adsorption by up to 0.02 eV (0.9%), a wider cell (where the site was the same) by 0.02 eV (0.9%), and more held layers by 0.02 eV (1.2%), where the percentages are of those energies' mean size.", "method": "Plane-wave PAW DFT in our DFT code. rev-vdW-DF2 made the structures and vibrations, from starts that learned potentials proposed, and r²SCAN+rVV10, optB88-vdW and RPBE are single points on those structures. optB88-vdW is close kin to rev-vdW-DF2, so their agreement shows little, and RPBE has no dispersion, so it binds large fragments too weakly. A star marks what is adsorbed. Each fragment is alone in its cell on a clean face, where a film that grows is crowded and rough. Energies are electronic, with no zero-point energy unless they say so. The slab is Al48Ru36, with its lowest 48 atoms held, in a cell of 1.07 nm² by 22.5 Å, with a dipole correction. Its k-mesh is 2×2 shifted for structures and 3×3 for energies, which are extrapolated from a Gaussian smearing of 0.2 eV. Each energy had a search for lower electronic states. rev-vdW-DF2's also tested for a magnet, and the other methods have spin only where it found one. Wavenumbers are with the slab held still, so by the reduced mass the stretch of a bond to one of its atoms is too low, by up to about half where that atom is much the lighter. Reactants and products are each at their lowest found, and apart, from runs that aren't among those timed here. Atoms count as bonded within 1.22 times the sum of their covalent radii plus 0.1 Å, and hollows of different stacking aren't told apart.", "search": "The learned potential PET-MAD began 18 scans and 40 guesses with the bonds half made, and refined the lowest, which it also tried at 24 other places. Another learned potential climbed from 32 copies of the lowest tops. DFT tried 4 of the lowest paths, and a lower one may exist. Moves between sites and conformers are taken to be faster than the step. One calculator jumped between all these structures, which is the likely cause of any warning on its trajectory's energy.", "known_errors": ["Against 15 barriers of small molecules on Ru, Rh, Ir and NiAl, derived from measurements (three are those of functionals that match molecular beams, one of them RPBE), the mean absolute error was 0.41 eV (46% of the mean size) in rev-vdW-DF2, 0.50 (55%) in r²SCAN+rVV10, 0.35 (39%) in optB88-vdW and 0.16 (18%) in RPBE. On average rev-vdW-DF2 put the 7 from the gas 0.56 eV (77%) too low, the 5 splittings on the surface 0.29 eV (31%) too low and the 3 recombinations 0.28 eV (22%) too high. In rev-vdW-DF2, 29 differences between them of over 0.2 eV (0.87 on average) were 58% off, and 86% had the right sign. So rev-vdW-DF2 missed our pass mark (0.2 eV and 25%, with differences under 50% off and 85% right in sign). RPBE met it. Trends between faces are barely tested. No measured case had a halogen, a precursor or a large ligand, or was on Mo or a silicide.", "No measured case had B, Si, P, a bare cluster or a C–C scission, and the error in an energy of formation grows with each atom.", "A random 162 steps were searched again on PET-MAD alone, about three times as hard and from another seed. In rev-vdW-DF2 its top was over 0.1 eV lower (about 14% of a typical barrier) in 24, and that much higher in 11. Only 10 of the lower ones were converged saddles that lead to the products, and those were at most 0.5 eV lower.", "As a test of the program alone, VASP made r²SCAN+rVV10 single points on the same structures for 1099 steps of smaller fragments without spin. Its barriers differed from our DFT code's by a mean 0.004 eV (0.6% of their mean size), and by at most 0.03."], "outcome": "The top is a saddle that was converged on DFT's forces, with a negative curvature along its mode. DFT relaxations from its two sides gave the structures before and after it. Those could stop at 0.05 eV/Å, so either may be a shelf and no true minimum.", "top_above_the_reactants_eV": {"rev-vdW-DF2": 1.89, "r²SCAN+rVV10": 2.17, "optB88-vdW": 1.84, "RPBE": 1.94, "range": "0.33 eV, 17% of their mean size (0.33 eV without RPBE)"}, "reaction_energy_eV": {"rev-vdW-DF2": 1.46, "r²SCAN+rVV10": 1.86, "optB88-vdW": 1.36, "RPBE": 1.35, "range": "0.51 eV, 34% of their mean size (0.50 eV without RPBE)", "signs": "agree"}, "rates": {"about": "By transition-state theory, at kT/h over the highest in free energy of the top and the two sides, with no tunnelling, diffusion or count of equivalent paths. Where two fragments meet, a constant is per site, and is to be multiplied by both coverages. The adsorbate's atoms vibrate harmonically on a rigid slab, with imaginary modes and those under 50 cm⁻¹ raised to that, which understates the entropy of what is loosely bound.", "°C": [200, 300, 400], "forward": {"rev-vdW-DF2_zero_point_change_to_the_top_eV": -0.05, "rev-vdW-DF2_prefactor_over_the_top_at_300_°C_per_s": "3.2e+12", "log10_rate_constant_per_s": {"rev-vdW-DF2": [-7.1, -3.7, -1.2], "r²SCAN+rVV10": [-10.0, -6.1, -3.3], "optB88-vdW": [-6.6, -3.2, -0.9], "RPBE": [-7.6, -4.1, -1.6], "range": [3.4, 2.9, 2.4], "range_without_RPBE": [3.4, 2.9, 2.4]}}, "backward": {"rev-vdW-DF2_zero_point_change_to_the_top_eV": -0.01, "rev-vdW-DF2_prefactor_over_the_top_at_300_°C_per_s": "2.4e+12", "log10_rate_constant_per_s": {"rev-vdW-DF2": [7.9, 8.7, 9.2], "r²SCAN+rVV10": [9.2, 9.7, 10.1], "optB88-vdW": [7.3, 8.2, 8.8], "RPBE": [6.1, 7.2, 8.0], "range": [3.1, 2.5, 2.1], "range_without_RPBE": [1.9, 1.5, 1.3]}}}, "in_rev-vdW-DF2": {"apart": {"BO*": "B to 3 Al and 1 Ru; O to 1 Al", "B*": "B to 4 Al and 1 Ru", "O*": "O to 2 Al"}, "along_the_path": {"before": {"eV_against_the_top_on_the_structures_mesh": -1.51, "parting_B1–O2_Å": 1.37, "bonded": "B to 4 Al and 1 Ru; O to 2 Al"}, "top": {"eV_against_the_top_on_the_structures_mesh": 0.0, "parting_B1–O2_Å": 2.43, "bonded": "B to 4 Al and 1 Ru; O to 2 Al"}, "after": {"eV_against_the_top_on_the_structures_mesh": -0.07, "parting_B1–O2_Å": 2.82, "bonded": "B to 4 Al and 1 Ru; O to 2 Al"}}, "at_the_top": {"bonds_to_the_slab_Å": {"B1–Ru(s)": [1.99], "B1–Al(s)": [2.12, 2.12, 2.37, 2.37], "O2–Al(s)": [1.83, 1.83]}, "bader_charge_e": -2.85, "bader_charges_e": {"B1": -1.35, "O2": -1.51}, "work_function_eV": {"clean": 3.36, "with_it": 4.0}, "d_band_centre_of_the_bonded_atoms_when_clean_eV": -1.24, "largest_move_of_a_slab_atom_Å": 0.22, "wavenumbers_cm-1": "157i 412 439 458 473 514", "structure_Å": "B1 0.00 0.00 0.69; O2 -1.97 1.31 1.22; Ru(s) -0.23 0.15 -1.28; Al(s) 0.23 -2.03 0.15; Al(s) -0.74 2.19 0.19; Al(s) 1.96 0.57 0.15; Al(s) -2.31 -0.16 0.19"}}, "run_times": ["a search for a fragment's poses with the learned potential PET-MAD (86 atoms): 77 s on 16 vCPUs (AMD EPYC).", "a search for a step's saddles with the learned potential PET-MAD (86 atoms): 586 s on 16 vCPUs (AMD EPYC).", "rev-vdW-DF2 search for a saddle and its ends in our DFT code, with the learned potential PET-MAD choosing the steps, 2 runs (86 atoms): 700 to 3,525 s each on 16 vCPUs (AMD EPYC, Intel Xeon).", "rev-vdW-DF2 relaxation of a slab in our DFT code (84 atoms): 28 s on 16 vCPUs (AMD EPYC).", "rev-vdW-DF2 single point on a slab in our DFT code, with a search for lower electronic states, 3 runs (84 to 86 atoms): 15 to 197 s each on 16 vCPUs (AMD EPYC).", "r²SCAN+rVV10 single point on a slab in our DFT code, with a search for lower electronic states, 2 runs (84 to 86 atoms): 121 to 132 s each on 16 vCPUs (AMD EPYC).", "optB88-vdW single point on a slab in our DFT code, with a search for lower electronic states, 2 runs (84 to 86 atoms): 25 to 48 s each on 16 vCPUs (AMD EPYC).", "RPBE single point on a slab in our DFT code, with a search for lower electronic states, 2 runs (84 to 86 atoms): 26 to 48 s each on 16 vCPUs (AMD EPYC, Intel Xeon).", "searches for saddles and their ends with a learned potential, and not DFT (86 atoms): 14 s on one shared H100.", "rev-vdW-DF2 force constants of an adsorbate by finite differences in our DFT code (86 atoms): 332 s on 16 vCPUs (Intel Xeon)."]}